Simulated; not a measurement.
{"formula": "La2Ir3PtGa4", "space_group": "P-4m2", "property": "plasma frequency and Fermi velocity", "method": {"name": "r²SCAN", "program": "The DFT code and BoltzTraP2 26.3.1", "known_error": "In our tests on 28 metals, its plasma frequencies missed the measured ones by 13% in the median and were mostly too high, most of all in the magnets Fe and FeSn, at 1.7 and 2.6 times the measured."}, "notes": ["BoltzTraP2 interpolated the bands from 126 irreducible k-points. The sums over the Fermi surface are at 300 K, without spin–orbit coupling. The plasma frequency is Drude's, unscreened. All electrons are taken to have one mean free path λ, which isn't calculated. Correlations that make electrons heavier are left out."], "values": {"plasma_frequency_eV": 3.94, "rms_fermi_velocity_1e5_m_per_s": 4.77, "resistivity_times_mean_free_path_1e-16_ohm_m2": 15.8, "lowest_plasma_frequency_eV": 3.09, "highest_plasma_frequency_eV": 4.3, "resistivity_times_mean_free_path_along_best_axis_1e-16_ohm_m2": 13.1, "resistivity_times_mean_free_path_along_worst_axis_1e-16_ohm_m2": 26.8}, "structure": {"cell": {"a": 4.263, "c": 10.453}, "sites": [["La", "2g", 0, 0.5, 0.2492], ["Ir", "1a", 0, 0, 0], ["Ir", "2g", 0, 0.5, 0.6318], ["Pt", "1b", 0.5, 0.5, 0], ["Ga", "1c", 0.5, 0.5, 0.5], ["Ga", "1d", 0, 0, 0.5], ["Ga", "2g", 0, 0.5, 0.8719]], "relaxed_in": "r²SCAN", "starting_structure": "a calculated one from the Alexandria database"}, "ground_state": {"method": "r²SCAN", "program": "dft", "energy_above_hull_meV_per_atom": 29, "magnetic_order": "none"}, "notes_on_the_results": {"notes": ["The plasma frequency is 4.30 eV in the ab plane and 3.09 along c, with a root mean square of 3.94. On their own k-mesh, these sums have 0.50 states per eV and atom at the Fermi level.", "The resistivity times λ is 13.1 × 10⁻¹⁶ Ω m² in the ab plane and 26.8 along c, with a harmonic mean of 15.8."]}, "run_times": {"this_property": ["r²SCAN single point with band energies (10 atoms, 256 k-points, bands at 50 k-points): 27 s on 4 vCPUs (AMD EPYC).", "r²SCAN single point with band energies, 2 runs (10 atoms, 256 k-points): 14 s (bands at 126 k-points) and 33 s (bands at 320 k-points) on 16 vCPUs (AMD EPYC).", "BoltzTraP2, band interpolation and Boltzmann transport, 2 runs (10 atoms, 10 bands): 4 s (50 irreducible k-points) and 4 s (126 irreducible k-points) on 4 vCPUs (Intel Xeon).", "Together these used 15 vCPU-minutes."]}}